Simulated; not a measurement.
{"formula": "K3Ta(O2)4", "space_group": "I-42m", "property": "Seebeck coefficient against doping and temperature", "of": {"carriers": "electrons"}, "method": {"name": "Boltzmann equation at a constant relaxation time, on r²SCAN's bands with spin–orbit coupling", "program": "The DFT code and BoltzTraP2 26.3.1", "known_error": "In our only tests with gaps over 1 eV in r²SCAN, on three oxides and TiCoSb, whose gaps reach 2.2 eV, it fell short of all 14 measured coefficients, typically by a third."}, "notes": ["BoltzTraP2 interpolated the bands from 70 k-points that symmetry leaves distinct, and misses further points near the edges by about 1 meV.", "Each mass is that of one parabolic band with as many electrons and the same conductivity or Seebeck coefficient.", "The values without an axis are for grains of all orientations side by side.", "While one sign of carrier conducts, the coefficient depends on how the relaxation time changes with energy, and not on its length. The second set of values has scattering in proportion to the density of states, which in doped crystals missed measurements by more, nearly always falling short, and sometimes had the wrong sign.", "Doping only moves the Fermi level in the static crystal's bands, which is crude at 10²¹ per cm³. Phonon drag and polarons are left out, and whether the crystal can be so doped or so heated isn't calculated.", "The remaining notes are on the crystal's structure and ground state.", "In a wide-gap oxide of Ti, V, Nb, Ta, Mo or W, the gap in r²SCAN is typically 0 to 15% below the measured edge of absorption, by our tests."], "caution": "Some of these results are doubtful; see the notes after them.", "values": {"net_doping_per_cm3": [1e+18, 1e+19, 1e+20, 1e+21], "seebeck_coefficient_microvolt_per_K": {"300 K": [-628, -430, -238, -83], "600 K": [-726, -528, -332, -153], "900 K": [-783, -585, -388, -198]}, "seebeck_coefficient_with_scattering_by_density_of_states_microvolt_per_K": {"300 K": [-565, -368, -179, -24], "600 K": [-657, -459, -263, -81], "900 K": [-716, -518, -321, -133]}, "seebeck_coefficient_by_axis_microvolt_per_K": {"a": {"300 K": [-625, -427, -235, -88], "600 K": [-733, -535, -339, -164], "900 K": [-794, -595, -398, -210]}, "c": {"300 K": [-630, -432, -240, -81], "600 K": [-722, -524, -327, -145], "900 K": [-776, -577, -380, -189]}}, "conductivity_over_relaxation_time_1e18_per_ohm_m_s": {"300 K": [0.016, 0.16, 1.6, 12], "600 K": [0.011, 0.11, 1.1, 9.1], "900 K": [0.0081, 0.081, 0.79, 7.0]}, "conductivity_over_relaxation_time_by_axis_1e18_per_ohm_m_s": {"a": {"300 K": [0.0097, 0.097, 0.94, 7.2], "600 K": [0.0069, 0.069, 0.68, 5.7], "900 K": [0.0051, 0.051, 0.51, 4.5]}, "c": {"300 K": [0.029, 0.29, 2.8, 22], "600 K": [0.02, 0.2, 2.0, 16], "900 K": [0.014, 0.14, 1.4, 12]}}, "fermi_level_above_the_conduction_band_bottom_eV": {"300 K": [-0.12, -0.06, 0.0, 0.1], "600 K": [-0.32, -0.2, -0.08, 0.06], "900 K": [-0.54, -0.36, -0.18, 0.01]}, "conductivity_mass_in_electron_masses": {"300 K": [1.8, 1.8, 1.8, 2.3], "600 K": [2.5, 2.5, 2.5, 3.1], "900 K": [3.5, 3.5, 3.5, 4.0]}, "seebeck_mass_in_electron_masses": {"300 K": [2.8, 2.8, 2.9, 2.9], "600 K": [3.0, 3.0, 3.1, 3.1], "900 K": [3.1, 3.1, 3.1, 3.2]}, "highest_power_factor_over_relaxation_time_1e10_W_per_m_K2_s": {"300 K": 11, "600 K": 21, "900 K": 27}, "doping_at_that_power_factor_per_cm3": {"300 K": 3e+20, "600 K": 8e+20, "900 K": 1e+21}, "seebeck_coefficient_at_that_power_factor_microvolt_per_K": {"300 K": -150, "600 K": -169, "900 K": -198}, "gap_of_these_bands_eV": 3.94}, "structure": {"cell": {"a": 6.811, "c": 7.763}, "sites": [["K", "2a", 0, 0, 0], ["K", "4d", 0, 0.5, 0.25], ["Ta", "2b", 0, 0, 0.5], ["O", "8i", 0.1399, 0.1399, 0.3095], ["O", "8i", 0.2127, 0.2127, 0.4796]], "relaxed_in": "r²SCAN", "starting_structure": "a calculated one from the Materials Project"}, "ground_state": {"method": "r²SCAN", "program": "dft", "energy_above_hull_meV_per_atom": 122, "magnetic_order": "none"}, "notes_on_the_results": {"notes": ["The bands have a gap of 3.94 eV, against a gap of 3.95 eV without spin–orbit coupling.", "Within 0.3 eV of their bottom, the conduction bands have minima at a point near k = (0, 0, 0.74) (2 valleys), at the zone-boundary point k = (0, 0, 1) (one valley, 0.18 eV higher) and at the zone-boundary point k = (0, 0, 1) (one valley, 0.23 eV higher). Here k is in the reciprocal axes of the conventional cell. Valleys with a barrier of under 15 meV between them count as one.", "The highest power factor is sought among the dopings of 10¹⁷ to 10²¹ per cm³ that give the coefficient the carriers' own sign, and leave the Fermi level within 0.5 eV of the gap. At 900 K it is still rising at one of those limits."]}, "run_times": {"this_property": ["r²SCAN+SOC single point with band energies, 2 runs (12 atoms, 75 k-points): 19 s (bands at 30 k-points) and 33 s (bands at 80 k-points) on 16 vCPUs (Intel Xeon).", "BoltzTraP2, band interpolation and Boltzmann transport (12 atoms, 18 bands, 70 irreducible k-points): 8 s on 4 vCPUs (AMD EPYC).", "BoltzTraP2, band interpolation and search for valleys (12 atoms, 18 bands, 70 irreducible k-points): 4 s on 4 vCPUs (AMD EPYC).", "Together these used 15 vCPU-minutes."]}}